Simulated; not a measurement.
{"formula": "Tl2AgUSe4", "space_group": "P2/m", "property": "magnetic ground state among collinear orders", "method": {"name": "r²SCAN+rVV10", "program": "dft", "known_error": "On compounds of Ce, Yb and the actinides in our tests, it told rightly whether a magnet has a net moment or is an antiferromagnet in 29 of 41, and gave moments to 30 of 43 that have no magnetic order. Its competing phases and elements may have used any of our builds. Put on one zero, their energies agreed within 0.13 meV per atom in nine of ten, but about one magnetic run in fifty ended in another state."}, "notes": ["The moments are spins alone, and a site's is that within a sphere whose radius is about 0.4 of its atom's shortest bond.", "A label such as Se1 counts that element's sites, in the structure's order.", "The values with spin–orbit coupling rest on a further run, with no atom moved and the spins started along c. All the others leave it out. A small change in an actinide's spin doesn't show that the coupling matters little.", "A partly filled 5f shell has several states in r²SCAN, and a calculation can end in one that is up to 0.1 eV per atom above the lowest, with another gap and another ranking of the magnetic orders.", "The moments on uranium are the spins alone, without the orbital moment, which opposes the spin and is usually as large or larger. The real moments on uranium, and their order, may be quite different, or they may vanish.", "r²SCAN puts the filled 5f levels of uranium too high and the empty ones too low, so the real gap may be much wider than r²SCAN's.", "The ground state's two gaps alone don't show whether spin–orbit coupling has inverted the bands."], "caution": "Some of these results are doubtful; see the notes after them.", "structure": {"cell": {"a": 6.678, "b": 4.201, "c": 8.058, "beta": 107.36}, "sites": [["Tl", "1a", 0, 0, 0], ["Tl", "1e", 0.5, 0.5, 0], ["Ag", "1f", 0, 0.5, 0.5], ["U", "1g", 0.5, 0, 0.5], ["Se", "2m", 0.2524, 0, 0.7094], ["Se", "2n", 0.2702, 0.5, 0.2939]], "relaxed_in": "r²SCAN+rVV10", "starting_structure": "a calculated one from the Alexandria database"}, "values": {"magnetic_order": "antiferromagnetic", "kind_of_order_is_decided_in_this_method": true, "net_moment_μB_per_formula_unit": 0.0, "site_moments_μB": {"U": [1.45, -1.45], "Se1": [0.08, -0.08]}, "with_spin_orbit": {"sizes_of_spin_moments_μB": {"U": 1.3}}, "without_it_on_the_same_k_points": {"sizes_of_spin_moments_μB": {"U": 1.46}}, "list_of_orders": [{"order": "the ground state's order (spins opposed in all of the U–U pairs at 4.21 Å, all at 6.65 Å and none at 8.08 Å)", "energy_meV_per_magnetic_atom": -13.5}, {"order": "spins opposed in none of the U–U pairs at 4.21 Å, none at 6.65 Å and all at 8.08 Å", "energy_meV_per_magnetic_atom": -12.0}, {"order": "spins opposed in all of the U–U pairs at 4.21 Å, none at 6.65 Å and all at 8.08 Å", "energy_meV_per_magnetic_atom": -10.4}, {"order": "spins opposed in all of the U–U pairs at 4.21 Å, none at 6.65 Å and none at 8.08 Å", "energy_meV_per_magnetic_atom": -9.0}, {"order": "parallel spins", "energy_meV_per_magnetic_atom": 0}]}, "ground_state": {"method": "r²SCAN+rVV10", "program": "dft", "energy_above_hull_meV_per_atom": 45}, "notes_on_the_results": {"notes": ["By their coarse meshes of k-points, the list's energies can be several meV off.", "Spins are opposed in all of the U–U pairs at 4.20 Å. The spins form alternating (110) layers, 3.5 Å apart.", "This is the lowest state found from nine collinear starts. The list's distances and energies, per U, are from rougher runs with fewer k-points, on the structure relaxed from parallel spins. With the two compared states relaxed and with the full k-points, this state lies 14.9 meV per U below parallel spins. The list leaves out further states, from −4.8 up."]}}